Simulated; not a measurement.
{"formula": "TlIn5S6", "space_group": "P2_1/m", "property": "band gap", "method": {"name": "HSE06, without phonons or spin–orbit coupling, but for the values that name the coupling", "program": "dft", "known_error": "In our tests on 150 semiconductors to which it gave 1 to 4 eV, HSE06 missed the measured gap by 0.3 eV on average, and was up to about 1 eV too narrow in ionic ones."}, "notes": ["HSE06's band edges were sought on its k-mesh, at points where the ground state's bands lie at or near their edges, and where its own levels pointed to a narrower gap. So a place that symmetry doesn't fix is usually taken from those bands, and is only rough.", "The change that spin–orbit coupling makes to the gap is from HSE06 made self-consistent with it.", "Coordinates of k are in the reciprocal axes of the conventional cell."], "structure": {"cell": {"a": 8.796, "b": 3.924, "c": 17.499, "beta": 95.25}, "sites": [["Tl", "2e", 0.1185, 0.25, 0.2168], ["In", "2e", 0.1982, 0.25, 0.007], ["In", "2e", 0.3892, 0.25, 0.888], ["In", "2e", 0.4665, 0.25, 0.3838], ["In", "2e", 0.7305, 0.25, 0.3126], ["In", "2e", 0.8438, 0.25, 0.5447], ["S", "2e", 0.1938, 0.25, 0.7671], ["S", "2e", 0.3373, 0.25, 0.5071], ["S", "2e", 0.4441, 0.25, 0.1333], ["S", "2e", 0.7028, 0.25, 0.6684], ["S", "2e", 0.9074, 0.25, 0.9244], ["S", "2e", 0.966, 0.25, 0.4119]], "relaxed_in": "r²SCAN+rVV10", "starting_structure": "a calculated one from the Materials Project"}, "values": {"band_gap_eV": 1.65, "gap_type": "indirect", "valence_top_at": "zone-boundary point k = (0, 0, 0.5)", "conduction_bottom_at": "near k = (0.2, 0, 0.2)", "least_direct_gap_eV": 1.74, "least_direct_gap_at": "near k = (0.12, 0, 0.28)", "band_gap_with_spin_orbit_eV": 1.63, "least_direct_gap_with_spin_orbit_eV": 1.72}, "ground_state": {"method": "r²SCAN+rVV10", "program": "dft", "energy_above_hull_meV_per_atom": 0, "band_gap_eV": 1.25, "band_gap_with_spin_orbit_eV": 1.23, "magnetic_order": "none"}, "notes_on_the_results": {"notes": ["At their nearest, the two edges' k-points lie 0.17 Å⁻¹ apart."]}, "run_times": {"this_property": ["HSE06 single point with band energies (24 atoms, 30 k-points, bands at 6 k-points): 61 s on 32 vCPUs (AMD EPYC).", "HSE06 single point with band energies (24 atoms, 10 k-points, bands at 3 k-points): 28 s on 16 vCPUs (AMD EPYC).", "HSE06+SOC single point with band energies (24 atoms, 10 k-points, bands at 3 k-points): 2.5 min on 32 vCPUs (AMD EPYC).", "Together these used 2.0 vCPU-hours."]}}